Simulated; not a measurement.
{"formula": "Co2Mn3O8", "space_group": "Pmn2_1", "property": "surface energy and band edges", "of": {"face": "(1 1 0)", "termination": "O, with Mn (out of MnO) at 0.37 Å, O (out of MnO2) at 0.74 Å, MnO (out of MnO2) at 1.18 Å, O (out of MnO) at 1.49 Å, O at 1.74 Å and MnO at 2.18 Å beneath it as cut"}, "method": {"name": "r²SCAN+U (U = 2.3 eV on Co and 1.7 eV on Mn) on a slab, with HSE06 for the band edges that are marked so", "program": "dft", "known_error": "Magnets with a gap are untested, and on ten faces of other crystals ionisation energies were on average 0.8 eV too low in r²SCAN and 0.4 eV off in HSE06, and up to 1.7 and 1.1 too low. No slab in those tests had a U."}, "notes": ["The slab was started in the crystal's magnetic order, and no other was tried at the face.", "The band edges are the crystal's own, and leave out the face's states in the gap.", "The moments are sizes, for each element's outermost atoms, however deep those lie. Each is within a sphere whose radius is about 0.4 of its atom's shortest bond, so a change in that bond at the face changes the value by that alone.", "The cut isn't flat, but goes round some atoms.", "The cut breaks 11.3 Mn–O (1.87 to 1.98 Å) and 8.5 Co–O (1.94 to 2.31 Å) bonds per nm², for the two new faces together.", "The slab is bare and stoichiometric. A learned potential (PET-OMat) chose its cut and starting positions, from which r²SCAN+U relaxed it, with its middle held. A reconstruction may have been missed.", "The remaining notes are on the crystal's structure and ground state.", "In our tests on oxides, the gap in r²SCAN with a U missed measured ones by 0.5 eV on average, and was about as often too wide as too narrow.", "r²SCAN+U can choose the wrong magnetic order, or give one to a crystal that really has none."], "caution": "Some of these results are doubtful; see the notes after them.", "structure": {"cell": {"a": 5.745, "b": 4.915, "c": 9.324}, "sites": [["Co", "2a", 0, 0.1712, 0], ["Co", "2a", 0, 0.173, 0.3958], ["Mn", "2a", 0, 0.8235, 0.6826], ["Mn", "4b", 0.2405, 0.6667, 0.1846], ["O", "2a", 0, 0.1582, 0.7901], ["O", "2a", 0, 0.493, 0.5771], ["O", "2a", 0, 0.5411, 0.0706], ["O", "2a", 0, 0.8099, 0.2929], ["O", "4b", 0.2216, 0.016, 0.5657], ["O", "4b", 0.237, 0.655, 0.7881]], "relaxed_in": "r²SCAN+U (U = 2.3 eV on Co and 1.7 eV on Mn)", "starting_structure": "a measured one from the Crystallography Open Database", "slab": {"atoms": 130, "thickness_A": 18.7, "surface_cell": {"a": 7.56, "b": 9.32, "gamma": 90.0}}}, "values": {"surface_energy_J_per_m2": 1.65, "ionisation_energy_eV": 6.63, "electron_affinity_eV": 5.1, "ionisation_energy_hse06_eV": 7.04, "electron_affinity_hse06_eV": 4.67, "gap_at_face_eV": 0.97, "filled_surface_states_above_valence_top_eV": 0.15, "empty_surface_states_below_conduction_bottom_eV": 0.41, "tensile_surface_stress_averaged_over_directions_N_per_m": 0.4, "outer_atoms_move_out_from_slab_middle_A": {"O": 0.06}, "moment_within_spheres_of_topmost_atoms_μB": {"Mn": 2.59, "Co": {"least": 1.72, "greatest": 2.4}}, "their_moment_within_spheres_in_the_crystal_μB": {"Mn": 2.55, "Co": 2.53}}, "ground_state": {"method": "r²SCAN+U", "program": "dft", "energy_above_hull_meV_per_atom": 0, "magnetic_order": "ferrimagnetic"}, "notes_on_the_results": {"notes": ["In HSE06 the crystal and the slab may have their open shells in different states, so its band edges are less sure.", "The surface stress isn't converged with thickness: a thinner slab gives 0.1 N/m.", "In the slab's middle, the orbitals that have a U started from the crystal's own filling. Near its faces they went on from a thinner slab's, which had started from that too. The free atoms were slightly shaken. Some or all of the outer Co and Mn ions ended in another filling than the crystal's. The outer ions' other fillings weren't searched, and one may lie lower."]}, "run_times": {"this_property": ["The learned potential PET-OMat, first guess at the structure, which DFT may not use (26 atoms): 9 s on 4 vCPUs (Intel Xeon).", "The learned potential PET-OMat, screening and relaxations of candidate slabs, 5 runs: from 82 s (at most 96 atoms, 1 face) to 3.5 min (at most 200 atoms, 5 faces) on 16 vCPUs (AMD EPYC), summing to 11 min.", "r²SCAN+U single point, 16 runs (spin-polarised): from 18 s (26 atoms, 75 k-points) to 21 min (78 atoms, 110 k-points, cell with vacuum) on 16 vCPUs, summing to 48 min.", "r²SCAN+U single point, 3 runs (26 atoms, spin-polarised): from 56 s (60 k-points) to 72 s (63 k-points) on 4 vCPUs (AMD EPYC), summing to 3.1 min.", "r²SCAN+U relaxation in a fixed cell, 11 runs (spin-polarised): from 39 s (26 atoms, 63 k-points, 5 steps) to 10 min (130 atoms, 6 k-points, cell with vacuum, 6 steps) on 16 vCPUs (AMD EPYC), summing to 38 min.", "r²SCAN+U single point with band energies, 3 runs (spin-polarised, cell with vacuum): from 4.5 min (78 atoms, 15 k-points, bands at 22 k-points) to 13 min (130 atoms, 16 k-points, bands at 17 k-points) on 16 vCPUs (AMD EPYC), summing to 22 min.", "r²SCAN+U single point with band energies (26 atoms, 32 k-points, bands at 1 k-point, spin-polarised): 38 s on 4 vCPUs (AMD EPYC).", "HSE06 single point with band energies (26 atoms, 32 k-points, bands at 2 k-points, spin-polarised): 6.8 min on 16 vCPUs (Intel Xeon).", "HSE06 single point (52 atoms, 6 k-points, spin-polarised, cell with vacuum): 82 min on 16 vCPUs (AMD EPYC).", "HSE06 single point (78 atoms, 6 k-points, spin-polarised, cell with vacuum): 6.5 h on 32 vCPUs (AMD EPYC).", "HSE06 single point, with its SCF unconverged (52 atoms, 8 k-points, spin-polarised, cell with vacuum): 16 min on 16 vCPUs (AMD EPYC).", "HSE06 single point, unfinished (52 atoms, 8 k-points, spin-polarised, cell with vacuum): 20 h on 16 vCPUs (AMD EPYC).", "Together these used 588 vCPU-hours.", "These runs were for 5 cuts of its faces together."]}}